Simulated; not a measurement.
{"formula": "Ca2GeO4", "space_group": "I4/mmm", "property": "point defect", "of": {"defect": "O vacancy", "site": ["O", "4e", 0, 0, 0.1614]}, "method": {"name": "r²SCAN supercell at one k-point, searched from several starting structures in PBEsol, corrected for its size, and set against HSE06's band edges", "program": "VASP 6.6.1, with our DFT code for the band edges and the permittivity, and pydefect 0.10.1 for the correction", "known_error": "Seven anion vacancies' levels were 0.6 eV from measured ones on average; formation energies were 0.5 eV off for Schottky and Frenkel pairs, nearly all in halides, and a like calculation of neutral oxygen vacancies was 0.8 eV off."}, "notes": ["The remaining notes are on the crystal's structure and ground state.", "A real form can lie above another if it is made at high pressure or temperature. DFT can also misrank two forms, as r²SCAN puts rutile above anatase, and hcp Co above bcc.", "The gap in r²SCAN is typically 20 to 30% too narrow, by our tests."], "caution": "Some of these results are doubtful; see the notes after them.", "values": {"host_band_gap_eV": 5.08, "stable_charges": [2, 0], "further_charges_may_be_stable": true, "transition_levels": [{"charges": "+2/0", "above_valence_band_eV": 3.06, "below_conduction_band_eV": 2.03}], "formation_energy_with_fermi_level_at_valence_band_top_eV": {"+2": -4.01, "+1": -0.72, "0": 2.1}, "formation_energy_with_fermi_level_in_mid_gap_eV": 1.07, "growth_for_these_energies": {"favours_the_defect": "most", "chemical_potentials_from_elements_at_0_K_eV": {"O": -3.26}, "in_equilibrium_with": ["the phases into which the crystal would decompose, in its place", "elemental Ge", "solid CaO from the Materials Project", "solid Ca₅Ge₃O₁₁ from the Materials Project"]}, "opposite_growth": {"chemical_potentials_from_elements_at_0_K_eV": {"O": -1.1}, "in_equilibrium_with": ["the phases into which the crystal would decompose, in its place", "O₂ gas at 1000 K and 1 bar"], "adds_to_formation_energy_eV": 2.16}, "capture_of_a_carrier": {"charge_before": 0, "captures": "hole", "zero_phonon_line_eV": 2.82, "relaxation_energy_eV": 2.24, "mean_phonon_energy_meV": 32, "huang_rhys_factor": 70.8, "classical_barrier_to_nonradiative_capture_eV": 0.04, "emission_peak_if_radiative_eV": null, "emission_width_at_300_K_eV": null}}, "structure": {"cell": {"a": 3.73, "c": 11.706}, "sites": [["Ca", "4e", 0, 0, 0.3543], ["Ge", "2a", 0, 0, 0], ["O", "4c", 0, 0.5, 0], ["O", "4e", 0, 0, 0.1614]], "relaxed_in": "r²SCAN", "starting_structure": "a calculated one from the Materials Project"}, "ground_state": {"method": "r²SCAN", "program": "our DFT code", "energy_above_hull_meV_per_atom": 99, "magnetic_order": "none"}, "notes_on_the_results": {"notes": ["Charges from +2 to 0 were calculated, in a supercell of 63 atoms whose images lie 9.8 Å apart. There, at one mean-value k-point, away from Γ, VASP relaxed eight defect structures with PBEsol, and then, with r²SCAN, the best at each charge that the defect held. A relaxation stops, often at its first step in the second functional, once it is predicted to gain under 4 meV more in the first or 8 meV in the second, and that gain is counted. One that runs out of steps may have up to 50 meV left. The size correction (after Kumagai and Oba) uses a static permittivity of 12 to 25 by axis. Of two sites it is on the one that is lowest at a charge of +2, by 0.10 eV in PBEsol. Its other charges were started only there, and on another site its levels may differ.", "Aligned by the mean electrostatic potential, HSE06's valence-band top lies 0.77 eV below r²SCAN's, and its conduction-band bottom 0.31 eV above r²SCAN's, whose gap is 4.01 eV with the supercell's settings. Unless it is said below, a deep level stays put while those edges move, so its depth changes by that edge's shift.", "The level (+2/0) takes more than one electron at once (negative U), and there the charge +1 lies 0.24 eV higher.", "At a charge of +2, its nearest Ge (at first 1.89 Å away) moves about 0.1 Å outwards, and its nearest Ca (at first 2.26 Å away) moves about 0.15 Å outwards. At a charge of 0, its nearest Ge (at first 1.89 Å away) moves about 0.85 Å inwards, and its nearest Ca (at first 2.26 Å away) moves about 0.05 Å outwards.", "These energies put the crystal 66 meV per atom above its competing phases of other formulas, so it is taken as level with them, which narrows the chemical potentials' range or fixes them.", "At a charge of 0 the defect can capture a hole from the valence-band top, which frees 2.82 eV. The atoms then move, by 7.4 amu^½ Å in mass-weighted distance, and give 2.24 eV to phonons, so the emission peaks at 0.58 eV. Of that relaxation, 0.41 eV is the correction for the cell's size, mostly for the ions' polarisation beyond it. The motion and its forces are only those within the cell. By the forces that set off that motion, the phonons' mean energy is 32 meV, and so the Huang–Rhys factor is 71. That makes the band 0.63 eV wide at half its height in the cold, and 0.85 eV at 300 K. The two states' parabolas cross 0.04 eV up, which is the classical barrier to capture without light. Any error in HSE06's gap passes into these energies. This capture is at the level (+1/0), 2.82 eV above the valence-band top and 2.26 eV below the conduction-band bottom. That isn't among the levels above, since the state at a charge of +1 misses being stable by 0.24 eV where it comes nearest. In that state, with one unpaired electron, its nearest Ge (at first 1.89 Å away) moves about 0.1 Å inwards, and its nearest Ca (at first 2.26 Å away) moves about 0.1 Å outwards. Stiff modes rule the phonons' mean energy, so the Huang–Rhys factor is a lower bound. By these energies so much of what the capture frees goes to phonons that it would hardly give light, so its peak and width are only for information. The hole is taken from its band's edge, though by this method it first traps itself in this crystal, by 0.52 eV, which would lower the zero-phonon line by as much. In our tests in GaN, this method's emission peaks were 0.15 to 0.9 eV too low.", "No run was made at a negative charge, since the search stops where PBEsol shows no level of the defect's own for more electrons, so such a state isn't ruled out.", "O₂ is taken as no richer than at 1000 K and 1 bar, and all else is at 0 K. With the Fermi level less than 2.01 eV above the valence-band top its energy is below zero, so it would form until it had pushed the Fermi level back. No growth is in equilibrium with so unstable a crystal. Its own atoms' chemical potentials are on average 0.07 eV higher than those that are used, and one element's may be many times that, which would shift the formation energies, but not the levels.", "HSE06 often makes so wide a gap too narrow, by a few tenths of an eV or, in the widest, by over 2 eV, so levels may lie further from one edge or both than is given, and one just inside the true gap may be missed. The edges' error also passes into the formation energies of charged states, and of those with a shallow or localised carrier.", "The remaining notes are on the crystal's structure and ground state.", "The crystal lies 99 meV per atom above another structure of this formula, a measured one (COD 2104154) in space group Pnma."]}, "run_times": {"this_property": ["Our DFT code, r²SCAN single point (7 atoms, 100 k-points): 5 s on 4 vCPUs (AMD EPYC).", "Our DFT code, HSE06 single point with band energies (7 atoms, 75 k-points, bands at 3 k-points): 16 s on 16 vCPUs (AMD EPYC).", "Our DFT code, r²SCAN single point with band energies (7 atoms, 243 k-points, bands at 4 k-points): 4 s on 4 vCPUs (AMD EPYC).", "Our DFT code, r²SCAN DFPT Γ-point phonons, permittivity and Born charges with their ground state (7 atoms, 100 k-points, further k-points of its own for the field's response): 20 s on 4 vCPUs (AMD EPYC).", "pydefect, finite-size charge corrections, 9 runs: 2 to 3 s each on 4 vCPUs (AMD EPYC), summing to 20 s.", "Its runs, timed or not, include those on the perfect crystal, and any on an element, but not those behind its hull of competing phases."]}}